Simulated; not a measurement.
{"film": "amorphous SnO₂", "defect": "a proton", "series": "Protons in whole cells of amorphous oxides, from film to film", "method": "Plane-wave PAW DFT in our DFT code, at the one k-point (¼, ¼, ¼) and at the film's own fixed lattice. r²SCAN found the structures, with the middle of a smooth cutoff at 330 eV in the searches and then at 540 eV. HSE06, DD-PBE0 and HISS are single points at those structures, at 510 eV. DD-PBE0 has 1/ε∞ = 0.259 of exact exchange, by the film's calculated ε∞, and HISS is a double range-separated hybrid. An even number of electrons was relaxed without spin, and then tested for a lower magnetic state in r²SCAN, but not in the hybrids. \"HSE06, relaxed\" has each structure converged again in HSE06. The search alone was at the k-point (½, ½, ½). A site is named by the metals about its O in the perfect film. The proton was relaxed from three starts on every O, and from more on the lower ones, with no anneal of the film. The hydride was relaxed in holes throughout the cell, and again about the lowest. A minimum or a hop wasn't kept if its atoms that move over 0.5 Å are 20 or more, and form a chain across the cell, and so join their own images. A glass can relax for good when it's disturbed. So at low or limiting minima the defect was undone and the film relaxed, and any gain of over 0.05 eV was added back there, and at each minimum that is nearer to that film than to the first. That test can miss a gain, so a low site may still owe some of its depth to one. It can also find a gain that a form hadn't taken, which puts that form too high. At −1, H was also searched throughout the cell as a hydroxyl beside two electrons that metals trap, mostly by drawing two metals together as the O between them made way, or by making room for a lone pair on any Sn, Sb or Ge. That search was at (¼, ¼, ¼), and passed over any form whose undoing left the glass itself lower. Each such form has its own correction for images. It had no hops, so how fast it arises is unknown. Hops between those minima were then tried in rounds, the likeliest to carry the flow first, by nudged elastic bands or from guessed saddles, and each saddle was converged and relaxed down both sides. It gets the lesser of their gains, and lies no lower than either. A converged elastic band also joins its own ends, at its top, and a low one that failed to was run longer, with twice the images. A band can step over a narrow saddle or a gain, or pass through a minimum or a hop that spans the cell, and so may join its ends too low. The search paired only minima whose O lie within 3.5 Å in the perfect film, and tried at most two hops between two O. But the film can shift two O together, so a last stage also allowed pairs whose O lie further apart, and any hop that was guessed to be low. It tried those that were likely to lower the way across, in up to six rounds. The long-range barrier is the top of the lowest way that was found from a site to its own periodic image, over the cell's lowest site, without the zero-point energy. The diffusivity D is that of one defect in equilibrium on the whole periodic network, as the mean of three axes. The search aims at the lowest way in any direction, so D is often that of one channel, which repeats from cell to cell. Rates are from harmonic transition-state theory with quantum modes and no thermal expansion, times Skodje and Truhlar's tunnelling factor for a parabolic barrier. A prefactor is one saddle's rate divided by exp(−barrier/kT), so it includes the zero-point energy, which the barrier leaves out. Every method's rate has r²SCAN's prefactor, in which any other mode within 15 cm⁻¹ of zero counts as 15. The modes are the whole cell's, at the search's settings. A site's share of the time includes its vibrations' free energy, and a rate from the lowest site counts only for that site's share. Only the sites and saddles that matter most were converged at 540 eV, and have their own hybrids and modes. The rest keep the search's energies, moved as those moved on average, though a hybrid can reorder them by a few tenths of an eV. A step's free energy is never taken as lower than that of either end. Where unconverged minima more than halved D in that way, the weightiest were converged too. A missed hop would make D too low, and a missed deeper site too high. A real film also has rarer and deeper sites than one cell, and other defects that trap, so fewer defects should move more slowly there. A formation energy has the Fermi level at the same method's conduction edge, with the atoms at rest, counts O from ½O₂ and H from ½H₂, and has Kumagai and Oba's correction for a charge's images, as the mean over the cell's converged structures at that charge. The level is the Fermi level at which the lowest forms that were found at the two charges tie, wherever they lie in the cell. It's counted from that edge, so one in the gap is negative. D at the edge is for the Fermi level at the conduction edge, if the proton freely becomes the cell's lowest hydride or, where that was searched, its lowest hydroxyl beside two trapped electrons, which are assumed not to move. It counts H's own three modes in each. A hydride can in fact hop, which may raise it by several decades where the (+1/−1) level is in the gap, while a lower form at −1 would lower it. A metal counts as bonded to O and to H within 2.6 and 2.35 Å for Sn. A bond to O is broken or made if it passes that by 0.15 Å on both sides.", "film's_making": "The film is modelled by 6 cubic and periodic cells of 156 atoms, with no surface and no hydrogen of their own. They're fully oxidised (Sn at +4), so no cation dopes them, and they have no carriers. A learned potential cooled each from a melt, at 30 K/ps from 1,900 to 700 K, at no pressure. r²SCAN relaxed the cells to zero pressure, though a cube keeps a shear stress, mostly of 1 to 2 GPa, and aged them: it put a vacancy (neutral, and +2) or a proton at each O, or a hydride beside each metal atom, relaxed, undid that and relaxed again, and kept forms that were over 0.04 eV lower with no O–O or metal–metal bond. A wider search can still find lower ones. A sputtered or ALD film isn't made so, and its structure may differ.", "known_errors": "The following tests are of the same methods in amorphous In–Ga–Zn oxides, and not in this film. In six cells of different compositions, r²SCAN's search went on with more starts at every O and about 70% more hops, but within its limits on which minima it pairs. That moved the barrier by at most 0.04 eV (3%), and D at 300 °C by at most 0.4 of a decade. An anneal by a learned potential, of 32 ps at up to 900 K, then led to a deeper site in two, by 0.12 and 0.18 eV (9 and 15% of the barrier, and about a decade in D), or in all six, by up to 0.5, if changes that span the cell count. In 14 cells the lowest site and the two weightiest saddles were converged again in a cell eight times as large, in r²SCAN at the lower cutoff and with no new search. The heights of 27 saddles moved by 0.12 eV (root mean square; 9% of the mean barrier), and by up to 0.3, while 1 didn't converge. None of those cells was of lowered density. Some of a site's depth in a hybrid may be a gain of the film's that r²SCAN lacks. The remaining tests were of single hops in such films. At the full cutoff and with opposite finite differences, 12 hops' r²SCAN prefactors moved by 0.08 of a decade (root mean square; 20%), but the harmonic approximation itself wasn't tested. At the same structures, 31 r²SCAN barriers differed in VASP by 0.05 eV (root mean square; 6%). Against the RPA at the same structures, 36 barriers of defects with H were on average 12% lower in r²SCAN, and 7 to 8% in HSE06 and DD-PBE0, while HISS's scattered by 12%. For 24 of bare vacancies, the root mean square difference was 5% in HSE06 and DD-PBE0, 10% in r²SCAN and 14% in HISS.", "lab_check": "Nothing that this method gives for defects in this film has been checked against measurements. Against six measured amorphous oxides with Sn or Mg, HSE06's gaps were on average 31% too narrow, and HISS's and DD-PBE0's 12 and 15% off (root mean squares). What follows is of the same method in oxides of In, Ga and Zn alone. For H⁺ in crystalline In₂O₃, HSE06's diffusivity at 450 °C was 6 times the measured one, within our bar of 30 times, but its activation energy was 44% (0.21 eV) too high, which misses our bar of 25%. In amorphous InGaZnO₄, HSE06's diffusivity (a geometric mean of eight cells) was off from four measured ones by a factor of 12 (from the logarithms' root mean square), within the bar of 30, being about 12 times too low at 100 °C and 19 times too high at 400. Its activation energy was 54% (0.44 eV) over the slope through those four, which misses the bar of 25%, and the other methods' were 46 to 68% over. The search was widened after the first comparison, in which HSE06 had a factor of 14 and 61%. The four are from one study, by way of a later paper's figure, of films rich in H whose ratio we took to be 1:1:1, and don't lie on one line: deuterium's slope up to 200 °C is 0.89 eV, and H's from 300 °C is 1.29. In crystalline ZnO, where we set no bar as measured slopes disagree, HSE06's diffusivity at 300 °C was about 85 times two measured ones, which traps may lower. Models of films' anneals and transistors' drift that were built on like calculations have missed their tests against measurements.", "cell": {"name": "cell 5", "atoms": "Sn52 O104", "side_Å": 12.57, "film's_density_g/cm³": 6.41, "defects_per_cm³": "5e+20"}, "search": "462 relaxations and 360 tried hops gave 294 minima and 281 saddles that were kept. Of those, 7 sites and 7 tops were converged at 540 eV and kept, which in r²SCAN at 300 °C have 95% of the defect's time and 48% of the resistance. The main ones are given.", "lowest_sites": [{"site": "O 116 (Sn2)", "hydrogen": [{"nearest_O_Å": 1.014, "next_O_Å": 1.58, "between_those_O_Å": 2.59, "nearest_O's_metals": "Sn at 2.03 Å (6 O), Sn at 2.06 Å (5 O)", "Bader_charge_e": 0.64}], "film's_change": {"furthest_move": "O by 1.58 Å", "move_over_0.5_Å": "9 O and 3 Sn", "bonds_broken": "6 Sn–O", "bonds_made": "3 Sn–O"}, "over_the_lowest_eV": {"r²SCAN": 0.0, "HSE06": 0.0, "DD-PBE0": 0.01, "HISS": 0.16, "HSE06, relaxed": 0.0}, "share_of_the_defect's_time_in_r²SCAN": {"100 °C": "66%", "400 °C": "30%"}}, {"site": "O 116 (Sn2)", "hydrogen": [{"nearest_O_Å": 0.983, "next_O_Å": 1.77, "between_those_O_Å": 2.64, "nearest_O's_metals": "Sn at 2.04 Å (6 O), Sn at 2.05 Å (5 O)", "Bader_charge_e": 0.64}], "film's_change": {"furthest_move": "O by 1.50 Å", "move_over_0.5_Å": "8 O and 3 Sn", "bonds_broken": "6 Sn–O", "bonds_made": "3 Sn–O"}, "over_the_lowest_eV": {"r²SCAN": 0.04, "HSE06": 0.0, "DD-PBE0": 0.0, "HISS": 0.09, "HSE06, relaxed": 0.01}, "share_of_the_defect's_time_in_r²SCAN": {"100 °C": "5%", "400 °C": "6%"}}, {"site": "O 52 (Sn2)", "hydrogen": [{"nearest_O_Å": 1.003, "next_O_Å": 1.71, "between_those_O_Å": 2.69, "nearest_O's_metals": "Sn at 2.03 Å (6 O), Sn at 2.23 Å (6 O)", "Bader_charge_e": 0.65}], "film's_change": {"furthest_move": "O by 0.23 Å"}, "over_the_lowest_eV": {"r²SCAN": 0.09, "HSE06": 0.02, "DD-PBE0": 0.01, "HISS": 0.0, "HSE06, relaxed": 0.01}, "share_of_the_defect's_time_in_r²SCAN": {"100 °C": "2%", "400 °C": "5%"}}, {"site": "O 98 (Sn3)", "hydrogen": [{"nearest_O_Å": 1.039, "next_O_Å": 1.42, "between_those_O_Å": 2.45, "nearest_O's_metals": "Sn at 2.11 Å (6 O), Sn at 2.16 Å (6 O)", "Bader_charge_e": 0.64}], "film's_change": {"furthest_move": "O by 1.65 Å", "move_over_0.5_Å": "4 O and 2 Sn", "bonds_broken": "3 Sn–O", "bonds_made": "4 Sn–O"}, "over_the_lowest_eV": {"r²SCAN": 0.15, "HSE06": 0.37, "DD-PBE0": 0.39, "HISS": 0.77, "HSE06, relaxed": 0.31}, "share_of_the_defect's_time_in_r²SCAN": {"100 °C": "24%", "400 °C": "44%"}}], "lowest_way_across_in_r²SCAN": {"steps": 22, "sites": "O 98 (Sn3), O 75 (Sn3), O 66 (Sn2), O 139 (Sn3), O 134 (Sn2), O 116 (Sn2), O 52 (Sn2), O 63 (Sn2), O 126 (Sn2), O 108 (Sn2), O 96 (Sn3), O 108 (Sn2), O 56 (Sn3), O 98 (Sn3)"}, "limiting_steps": [{"step": "the proton moves to another O", "top": "a saddle", "sites": ["Sn2", "Sn3"], "H_moves_Å": 1.74, "film's_change": {"furthest_move": "Sn by 0.73 Å", "move_over_0.5_Å": "1 Sn", "bonds_broken": "1 Sn–O"}, "hydrogen": [{"nearest_O_Å": 1.213, "next_O_Å": 1.26, "between_those_O_Å": 2.33, "nearest_O's_metals": "Sn at 2.03 Å (6 O), Sn at 2.07 Å (6 O)", "Bader_charge_e": 0.6}], "atoms_within_3.5_Å_of_the_moving_H_xyz": "H 0.00 0.00 0.00; O -0.86 0.23 0.82; O 0.25 -0.75 -0.98; Sn -1.66 -1.26 -0.36; O 2.41 0.37 0.31; Sn 2.03 -1.65 -0.32; O -0.62 -2.84 0.56; Sn -0.91 1.40 2.48; O 1.83 -1.84 1.61; O -1.81 2.35 -0.77; O 1.61 1.75 -1.96; Sn -0.30 2.24 -2.17; O 0.33 2.79 1.59; O -2.89 -0.09 -1.48; Sn 2.30 -0.04 2.30; O 0.64 0.32 3.32", "imaginary_wavenumber_cm⁻¹": 1188, "over_the_lowest_site_eV": {"r²SCAN": 1.06, "HSE06": 1.18, "DD-PBE0": 1.2, "HISS": 1.42, "HSE06, relaxed": 1.18}, "prefactor_from_r²SCAN's_lowest_site_THz": {"100 °C": 310.0, "200 °C": 100.0, "300 °C": 55.0, "400 °C": 38.0}, "share_of_the_network's_resistance_in_r²SCAN": {"100 °C": "10%", "400 °C": "27%"}}, {"step": "the proton turns on its O", "top": "a saddle", "sites": ["Sn3"], "H_moves_Å": 2.06, "film's_change": {"furthest_move": "Sn by 0.52 Å", "move_over_0.5_Å": "1 Sn", "bonds_broken": "2 Sn–O", "bonds_made": "1 Sn–O"}, "hydrogen": [{"nearest_O_Å": 0.964, "next_O_Å": 2.11, "between_those_O_Å": 2.95, "nearest_O's_metals": "Sn at 2.10 Å (6 O), Sn at 2.14 Å (6 O)", "Bader_charge_e": 0.55}], "atoms_within_3.5_Å_of_the_moving_H_xyz": "H 0.00 0.00 0.00; O -0.51 0.80 -0.14; O 1.91 -0.75 0.50; O -2.04 -1.20 0.38; O 0.30 -2.44 -0.25; Sn -0.15 1.21 -2.16; Sn 0.41 -1.79 1.67; Sn -0.51 1.67 1.81; O 1.46 1.91 1.12; O 0.70 -0.60 -2.60; O -0.44 -0.35 2.78; Sn 1.84 -1.71 -1.36; O 1.95 1.62 -1.71; O -1.91 0.19 -2.56; Sn 2.97 0.63 1.65; O -2.43 1.28 2.10; O -1.08 2.82 -1.72", "imaginary_wavenumber_cm⁻¹": 572, "over_the_lowest_site_eV": {"r²SCAN": 1.09, "HSE06": 1.33, "DD-PBE0": 1.35, "HISS": 1.77, "HSE06, relaxed": 1.32}, "prefactor_from_r²SCAN's_lowest_site_THz": {"100 °C": 350.0, "200 °C": 300.0, "300 °C": 290.0, "400 °C": 290.0}, "share_of_the_network's_resistance_in_r²SCAN": {"100 °C": "25%", "400 °C": "6%"}}, {"step": "the proton turns on its O", "top": "a saddle", "sites": ["Sn3"], "H_moves_Å": 1.58, "film's_change": {"furthest_move": "O by 0.57 Å", "move_over_0.5_Å": "1 O", "bonds_made": "1 Sn–O"}, "hydrogen": [{"nearest_O_Å": 0.981, "next_O_Å": 1.99, "between_those_O_Å": 2.63, "nearest_O's_metals": "Sn at 2.08 Å (5 O), Sn at 2.33 Å (6 O), Sn at 2.39 Å (6 O)", "Bader_charge_e": 0.63}], "atoms_within_3.5_Å_of_the_moving_H_xyz": "H 0.00 0.00 0.00; O -0.71 -0.54 -0.40; O 1.15 -0.72 1.45; O 0.31 2.09 -0.96; O -1.41 1.34 1.39; Sn 0.34 -1.69 -1.78; Sn -0.02 0.34 2.63; Sn -2.63 0.72 -0.04; O 1.48 -0.22 -2.53; Sn -1.49 -2.37 0.93; O -0.01 -3.05 -0.42; O -2.12 1.34 -1.89; O -1.38 -1.21 2.58; O -3.10 -1.11 0.57; O 3.41 0.48 0.25", "imaginary_wavenumber_cm⁻¹": 218, "over_the_lowest_site_eV": {"r²SCAN": 1.14, "HSE06": 1.13, "DD-PBE0": 1.13, "HISS": 1.23, "HSE06, relaxed": 1.12}, "prefactor_from_r²SCAN's_lowest_site_THz": {"100 °C": 16.0, "200 °C": 18.0, "300 °C": 19.0, "400 °C": 21.0}, "share_of_the_network's_resistance_in_r²SCAN": {"100 °C": "1%", "400 °C": "7%"}, "sets_the_barrier_in": ["HSE06", "DD-PBE0", "HISS", "HSE06, relaxed"]}, {"step": "the proton turns on its O", "top": "a saddle", "sites": ["Sn3"], "H_moves_Å": 1.98, "film's_change": {"furthest_move": "Sn by 0.40 Å", "bonds_broken": "1 Sn–O", "bonds_made": "2 Sn–O"}, "hydrogen": [{"nearest_O_Å": 0.962, "next_O_Å": 2.15, "between_those_O_Å": 2.55, "nearest_O's_metals": "Sn at 2.11 Å (6 O), Sn at 2.13 Å (6 O)", "Bader_charge_e": 0.55}], "atoms_within_3.5_Å_of_the_moving_H_xyz": "H 0.00 0.00 0.00; O -0.38 0.87 -0.14; O -1.70 -1.16 0.62; O 2.04 -0.77 0.46; Sn 0.38 -1.81 1.50; Sn 0.19 1.24 -2.13; O 0.43 -2.42 -0.42; Sn -0.32 1.73 1.82; O 1.63 1.93 1.08; O -0.22 -0.35 2.76; O 0.97 -0.60 -2.63; O -1.54 0.13 -2.43; Sn -2.71 -0.88 -1.14; Sn 2.10 -1.74 -1.41; O 2.22 1.59 -1.72; O -2.21 1.35 2.22; O -0.90 2.80 -1.80", "imaginary_wavenumber_cm⁻¹": 556, "over_the_lowest_site_eV": {"r²SCAN": 1.09, "HSE06": 1.07, "DD-PBE0": 1.06, "HISS": 1.16, "HSE06, relaxed": 1.07}, "prefactor_from_r²SCAN's_lowest_site_THz": {"100 °C": 2.7, "200 °C": 3.0, "300 °C": 3.4, "400 °C": 3.7}, "share_of_the_network's_resistance_in_r²SCAN": {"100 °C": "0%", "400 °C": "0%"}, "sets_the_barrier_in": ["r²SCAN"]}], "long-range_barrier_eV": {"r²SCAN": 1.09, "HSE06": 1.13, "DD-PBE0": 1.13, "HISS": 1.23, "HSE06, relaxed": 1.12}, "its_range_across_methods": {"eV": 0.14, "percent_of_their_mean": 12}, "that_barrier_plus_the_lowest_site's_formation_energy_eV": {"r²SCAN": -0.74, "HSE06": -0.56, "DD-PBE0": -0.22, "HISS": -0.17, "HSE06, relaxed": -0.5}, "level_(+1/−1)_between_the_lowest_forms,_with_H⁻_alone_at_−1,_from_the_conduction_edge_eV": {"r²SCAN": 1.42, "HSE06": 1.34, "DD-PBE0": 1.0, "HISS": 1.01, "HSE06, relaxed": 1.27}, "that_level_with_the_lower_of_H⁻_and_a_hydroxyl_beside_two_trapped_electrons_eV": {"r²SCAN": 0.8, "HSE06": 0.69, "DD-PBE0": 0.35, "HISS": 0.34, "HSE06, relaxed": 0.63}, "methods_agree_on_that_one's_sign": true, "note_on_it": "In r²SCAN it rests on a shallow trap, whose electrons the band may take in a larger cell.", "diffusivity": {"100 °C": {"log10_of_D_in_cm²/s": {"r²SCAN": -14.9, "HSE06": -16.1, "DD-PBE0": -16.1, "HISS": -17.5, "HSE06, relaxed": -16.0}, "range_in_decades": 2.6, "log10_of_D_at_the_edge": "the same", "proton's_over_deuteron's_in_r²SCAN": 1.7}, "200 °C": {"log10_of_D_in_cm²/s": {"r²SCAN": -12.2, "HSE06": -13.0, "DD-PBE0": -13.0, "HISS": -14.1, "HSE06, relaxed": -13.0}, "range_in_decades": 1.9, "log10_of_D_at_the_edge": "the same", "proton's_over_deuteron's_in_r²SCAN": 1.6}, "300 °C": {"log10_of_D_in_cm²/s": {"r²SCAN": -10.4, "HSE06": -11.0, "DD-PBE0": -11.0, "HISS": -11.8, "HSE06, relaxed": -10.9}, "range_in_decades": 1.4, "log10_of_D_at_the_edge": "the same", "proton's_over_deuteron's_in_r²SCAN": 1.5}, "400 °C": {"log10_of_D_in_cm²/s": {"r²SCAN": -9.2, "HSE06": -9.6, "DD-PBE0": -9.6, "HISS": -10.3, "HSE06, relaxed": -9.5}, "range_in_decades": 1.1, "log10_of_D_at_the_edge": "the same", "proton's_over_deuteron's_in_r²SCAN": 1.4}}, "Arrhenius_fit_of_D": {"activation_energy_eV": {"r²SCAN": 0.95, "HSE06": 1.08, "DD-PBE0": 1.08, "HISS": 1.21, "HSE06, relaxed": 1.08}, "log10_of_D0_in_cm²/s": {"r²SCAN": -2.0, "HSE06": -1.4, "DD-PBE0": -1.5, "HISS": -1.2, "HSE06, relaxed": -1.4}}, "notes": ["The defect was undone at 44 minima of charge +1, and the film gained under 0.05 eV at each."], "run_times": ["rough r²SCAN relaxations of a search, in our DFT code, 50 runs (156 atoms): 32 to 218 s each on 4 vCPUs (AMD EPYC, Intel Xeon).", "rough r²SCAN searches for saddles, from guesses or nudged elastic bands, with their descents, in our DFT code, 356 runs (157 atoms): 98 to 6,839 s each on 4 vCPUs (AMD EPYC, Intel Xeon).", "r²SCAN relaxation and single point, in our DFT code, 7 runs (157 atoms): 169 to 343 s each on 8 vCPUs (AMD EPYC, Intel Xeon).", "single points in HSE06, DD-PBE0, HISS, with the search for lower states, in our DFT code, 10 runs (157 atoms): 38 to 54 s each on one H100.", "HSE06 relaxation and single point, in our DFT code, 5 runs (157 atoms): 21 to 29 s each on one H100.", "the whole cell's rough r²SCAN force constants, by finite differences, in our DFT code, 6 runs (157 atoms): 3,374 to 3,993 s each on 16 vCPUs (Intel Xeon).", "single points in HSE06, DD-PBE0, HISS, with the search for lower states, in our DFT code, 4 runs (157 atoms): 894 to 1,722 s each on 16 vCPUs (AMD EPYC, Intel Xeon).", "HSE06 relaxation and single point, in our DFT code, 2 runs (157 atoms): 589 to 628 s each on 16 vCPUs (AMD EPYC).", "the whole cell's rough r²SCAN force constants, by finite differences, in our DFT code, 8 runs (157 atoms): 112 to 135 s each on one H100.", "r²SCAN saddle search and single point, in our DFT code, 7 runs (157 atoms): 176 to 842 s each on 8 vCPUs (AMD EPYC, Intel Xeon).", "HSE06 saddle search and single point, in our DFT code, 7 runs (157 atoms): 28 to 50 s each on one H100.", "the molecule H₂ in each method, in our DFT code (2 atoms): 61 s on one H200."]}